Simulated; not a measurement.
{"about": "The threshold displacement energy is the least kinetic energy that one atom of a crystal has to be given for a defect to be left behind. It decides which ions and electrons damage the crystal in plasma etching, ion implantation and electron microscopy, and it depends strongly on the direction of the kick.", "case": "O, bonded to 4 Hf, in HfO2 (monoclinic baddeleyite structure), kicked in one direction (random direction 1, along [0.99 −1 −0.94], 71° from pointing at a bonded neighbour)", "series": ["Displacing O, bonded to 4 Hf, in HfO2 (monoclinic baddeleyite structure), as the kick's direction (indexed in axes of about 5.1, 5.2 and 5.3 Å, with β = 99°) changes", "Displacing an atom X, bonded to 4 A, in crystals AX2 of the monoclinic baddeleyite structure, with the kick's direction fixed (random direction 1, along [0.99 −1 −0.94], 71° from pointing at a bonded neighbour), as the crystal changes"], "method": "Born–Oppenheimer molecular dynamics in r²SCAN, in VASP (plane waves to 400 eV, the PAW files Hf_pv, O_GW_new, the Γ point alone, no spin, and Gaussian smearing of 0.1 eV), in a cell of 192 atoms at the lattice constants of r²SCAN. One atom of the relaxed crystal is given the kick, and our own velocity Verlet integrator moves the atoms on VASP's forces. Friction on the half of the atoms that lie farthest from the kick stands in for the rest of the crystal. A trajectory ends once every atom is back on a site of its own element, though not necessarily its first one, or once the damage has stopped changing. What is left is then relaxed, and counts as damage if an atom is still out of place and the cell lies over 0.5 eV above the perfect one. The kick is raised in strides of 20%, or more while no atom gets far, and the first stride that leaves damage is halved. Where an atom first went over 1.8 bonds and came back, at under two thirds of the threshold, the kicks 9.5% on either side are tried too.", "limits": "The nuclei are classical and start at rest, with no thermal or zero-point motion, which would blur the threshold. The electrons stay in their lowest state without spin, so excited states and doping play no part. The cell as a whole is neutral, though a vacancy and an interstitial in it can take opposite charges. Damage counts as lasting if it's still there at the end, however small the barrier to its healing, so much of it may not survive at room temperature. A stronger kick doesn't always leave more damage, and a narrow window of damage can be missed between the kicks that were tried, or below them.", "tests_of_the_method": "The cell's size, the friction and the rules for ending a trajectory were tested without DFT, on 180 thresholds in eight classical models of Si, diamond, SiC, GaN, CdTe, quartz and MgO, against longer runs in cells of about 4,000 atoms with no friction, and with the damage relaxed in both. Of the thresholds for any damage, 60% were the same and 86% within 20%, but 8% differed by over a factor of 1.5, and those for a vacancy and an interstitial did about as well. In the same models a search in steps of 9.5% found a lower window of damage in a tenth of the cases, a median 30% lower. The PAW files' errors at short range are from two free atoms' energy in r²SCAN, in VASP at 400 eV, less that with all electrons, in PySCF. Of 24 relaxed vacancy–interstitial pairs that were drawn at random (in Al2O3, AlN, GaAs, Ge, MgO, Si3N4, SiC, SiGe, SiO2), and run for 0.5 ps at about 250 K, 24 lasted. ", "lab_check": "In oxides this method missed its check against measurements. It sets r²SCAN's least threshold for a vacancy and an interstitial, over 10 to 16 directions, against one study's least threshold for each atom, as measured by irradiation with electrons: Al in Al2O3, 16.4 against 18 eV (−9%, Radiation Effects 74, 181 (1983)); O in Al2O3, 21.6 against 76 eV (−72%, Radiation Effects 74, 181 (1983)); O in MgO, 19.7 against 49 eV (−60%, J. Chem. Phys. 90, 807 (1989)). Other measurements for O in Al2O3 run from 40 to 90 eV. The median error is 60%, against a pass mark of 25%. Of the 3 pairs whose measured values differ by a factor of 1.5 or more, 3 are in the right order, against a mark of 80%, and the error in their log ratios is 81% of those ratios' size, against a mark of 50%. That is 3 of the 6 atoms that were planned, and the rest were left out for their cost and their little use in chips. Our damage may be among any element and has to last only a picosecond or less, whereas a measurement is put down to one element, and sees only defects that last far longer. The cause of the miss isn't known. These lowest pairs were each run for 0.5 ps at about 280 K and at 890 K. That of O in Al2O3 healed in one of its two runs, but the next lowest, at 23.7 eV, lasted, as did the other two.", "crystal_in_r²SCAN": {"name": "HfO2 (monoclinic baddeleyite structure)", "axes_in_which_directions_are_indexed_Å": {"a": [5.091, 0.0, -0.01], "b": [0.0, 5.159, 0.0], "c": [-0.857, 0.0, 5.198]}, "volume_per_atom_Å³": 11.37, "masses_Da": {"Hf": 178.49, "O": 16.0}, "shortest_distance_between_the_supercell's_images_Å": 13.4, "the_struck_atom's_bonds_Å": {"Hf": [2.13, 2.15, 2.23, 2.24]}, "the_struck_atom's_Bader_charge": -1.35, "mean_Bader_charges": {"Hf": 2.63, "O": -1.32}}, "direction": {"name": "random direction 1, along [0.99 −1 −0.94], 71° from pointing at a bonded neighbour", "unit_vector": [0.634, -0.56, -0.533], "atoms_near_its_line": [{"element": "Hf", "ahead_Å": 0.48, "aside_Å": 2.08}, {"element": "Hf", "ahead_Å": 0.72, "aside_Å": 2.12}, {"element": "O", "ahead_Å": 1.61, "aside_Å": 2.08}, {"element": "Hf", "ahead_Å": 3.34, "aside_Å": 2.12}, {"element": "O", "ahead_Å": 3.61, "aside_Å": 0.1}, {"element": "Hf", "ahead_Å": 3.79, "aside_Å": 2.09}, {"element": "Hf", "ahead_Å": 3.96, "aside_Å": 1.92}]}, "threshold_displacement_energy_in_r²SCAN": {"for_any_lasting_damage": {"eV": 13.7, "between_eV": [13.1, 14.3]}, "for_a_vacancy_and_an_interstitial": {"eV": 13.7, "between_eV": [13.1, 14.3]}, "about": "Each is the middle of the two kicks that it lies between. The second needs an empty site: one that is left over when as many sites as possible are each given an atom of their own, within 0.8 of their shortest bond, or 0.65 for an atom of another element that has a nearer site. The second is usually sought up to three times the first, or 153 eV. The first also counts switched bonds and swapped atoms, if they cost over 0.5 eV. Either counts damage among any of the crystal's elements, and not only the struck one."}, "kicks_tried_in_r²SCAN": [{"kick_eV": 11.9, "outcome": "no damage: the crystal healed", "farthest_move_of_the_struck_atom_Å": 2.32, "most_kinetic_energy_of_another_atom_eV": 2.3, "fs": 122, "steps": 53, "drift_in_energy_as_percent_of_the_kick": 2.4}, {"kick_eV": 13.1, "outcome": "no damage: the crystal healed", "farthest_move_of_the_struck_atom_Å": 2.75, "most_kinetic_energy_of_another_atom_eV": 2.6, "fs": 403, "steps": 137, "drift_in_energy_as_percent_of_the_kick": 5.4}, {"kick_eV": 14.3, "outcome": "damage (empty sites: 1 O; atoms between sites or sharing one: 1 O; atoms that are shifted, but keep their neighbours: 1 O)", "farthest_move_of_the_struck_atom_Å": 3.71, "most_kinetic_energy_of_another_atom_eV": 2.4, "stored_energy_eV": 5.01, "fs": 850, "steps": 247, "drift_in_energy_as_percent_of_the_kick": 11.5}], "course_of_the_weakest_damaging_kick_in_r²SCAN": {"kick_eV": 14.3, "columns": ["fs", "the struck atom's distance from its site, Å", "its kinetic energy, eV", "the cell's potential energy, eV"], "rows": [[2.58, 0.34, 13.76, 0.56], [4.34, 0.56, 13.0, 1.31], [6.15, 0.78, 12.08, 2.21], [9.01, 1.12, 10.38, 3.79], [13.26, 1.56, 7.53, 6.22], [18.42, 1.99, 4.54, 8.59], [29.58, 2.62, 1.62, 10.35], [42.85, 3.02, 0.45, 10.63], [62.94, 3.12, 0.06, 11.63], [92.5, 3.06, 0.07, 9.74], [141.25, 3.27, 0.23, 9.78], [208.75, 3.37, 0.05, 9.42], [313.74, 3.16, 0.12, 8.9], [467.49, 3.57, 0.07, 7.54], [703.73, 3.68, 0.03, 7.14]], "highest_potential_energy": {"eV": 11.63, "as_percent_of_the_kick": 81, "fs": 62.9, "the_struck_atom's_distance_from_its_site_Å": 3.12}, "most_kinetic_energy_of_another_atom": {"element": "O", "eV": 2.37, "fs": 36.4}, "closest_approaches_Å": {"Hf–Hf": 3.05, "Hf–O": 1.84, "O–O": 1.43}, "error_of_the_PAW_files_for_two_free_atoms_that_close_as_percent_of_the_kick": {"Hf–O": 0.1, "O–O": 0.3}}, "what_it_leaves_in_r²SCAN": {"kick_eV": 14.3, "the_struck_atom_ends": "on another site of its own element, 3.6 Å from its start", "empty_sites": [{"element": "O", "from_the_struck_atom's_site_Å": 0.0}], "atoms_out_of_place": 2, "those_atoms": [{"atom": "another O (number 92)", "moved_Å": 1.98, "nearest_site": "O", "from_that_site_Å": 1.32, "from_the_nearest_empty_site_or_its_periodic_image_Å": 6.72, "neighbours_Å": [["Hf", 2.03], ["Hf", 2.09], ["Hf", 2.28]]}, {"atom": "another O (number 83)", "moved_Å": 1.12, "nearest_site": "O", "from_that_site_Å": 1.12, "from_the_nearest_empty_site_or_its_periodic_image_Å": 4.81, "neighbours_Å": [["Hf", 2.13], ["Hf", 2.14], ["Hf", 2.21], ["Hf", 2.3]], "note": "It keeps the neighbours that it started with."}], "atoms_that_took_a_like_atom's_site": 2, "stored_energy_eV": 5.01, "stored_as_percent_of_the_kick": 35}, "energies_by_method": {"about": "Single points in VASP, without spin, on the r²SCAN structures from the kick of 14.3 eV, each less the perfect cell's energy in the same method. They show how far the methods agree on the energies behind the threshold, and aren't thresholds themselves.", "potential_energy_of_its_highest_frame": {"r²SCAN": {"eV": 11.63}, "PBEsol": {"eV": 10.86, "percent_over_r²SCAN": -6.6}, "RPBE": {"eV": 11.0, "percent_over_r²SCAN": -5.4}, "HSE06": {"eV": 12.23, "percent_over_r²SCAN": 5.2}, "with_other_settings": {"r²SCAN on four k-points": {"eV": 11.64, "percent_over_r²SCAN": 0.1}}, "the_methods_agree_on_its_sign": true}, "energy_stored_in_the_relaxed_damage": {"r²SCAN": {"eV": 5.01}, "PBEsol": {"eV": 4.86, "percent_over_r²SCAN": -3.1}, "RPBE": {"eV": 4.9, "percent_over_r²SCAN": -2.2}, "HSE06": {"eV": 5.2, "percent_over_r²SCAN": 3.6}, "with_other_settings": {"r²SCAN on four k-points": {"eV": 5.01, "percent_over_r²SCAN": 0.0}}, "the_methods_agree_on_its_sign": true}, "spin": "In r²SCAN, a start from parallel moments on the atoms around the damage finds no lower state with spin."}, "projectiles_from_r²SCAN's_threshold_for_any_damage": {"about": "The least energy with which each could hand a free atom of this element 13.7 eV, in one head-on collision. These aren't a real ion's thresholds: it loses energy on its way in and pushes on several atoms at once, but in a compound can hand on more by way of another element's atom.", "ions_eV": {"H": 61.4, "He": 21.4, "B": 14.2, "F": 13.8, "Ar": 16.8, "As": 23.6, "Xe": 35.4}, "electron_keV": 91.7}, "doubts": ["Some of these results are doubtful; see the notes after them."], "structures": {"about": "Lengths are in Å, positions are Cartesian, and atoms are counted from 0.", "primitive_cell": {"symbols": ["Hf", "Hf", "Hf", "Hf", "O", "O", "O", "O", "O", "O", "O", "O"], "cell": [[5.0915, 0.0, -0.0104], [0.0, 5.1587, 0.0], [-0.8572, 0.0, 5.1976]], "positions": [[0.4599, 0.216, 4.1151], [3.7744, 4.9427, 1.0721], [3.3457, 2.7954, 3.6709], [0.8885, 2.3634, 1.5163], [0.2476, 3.8289, 0.1092], [3.9866, 1.3299, 5.078], [4.4152, 1.2495, 2.4792], [-0.181, 3.9092, 2.708], [2.0543, 0.856, 0.8077], [2.1799, 4.3027, 4.3795], [2.6085, 3.4354, 1.7807], [1.6257, 1.7234, 3.4065]]}, "struck_atom_of_the_primitive_cell": 4, "supercell_in_primitive_vectors": [[2, 0, 2], [1, -1, -2], [2, 2, 0]], "struck_atom_of_the_supercell": {"number": 4, "starts_at": [0.249, 3.829, 0.11]}, "supercell_after_the_kick_of_14.3_eV": {"symbols": ["Hf", "Hf", "Hf", "Hf", "O", "O", "O", "O", "O", "O", "O", "O", "Hf", "Hf", "Hf", "Hf", "O", "O", "O", "O", "O", "O", "O", "O", "Hf", "Hf", "Hf", "Hf", "O", "O", "O", "O", "O", "O", "O", "O", "Hf", "Hf", "Hf", "Hf", "O", "O", "O", "O", "O", "O", "O", "O", "Hf", "Hf", "Hf", "Hf", "O", "O", "O", "O", "O", "O", "O", "O", "Hf", "Hf", "Hf", "Hf", "O", "O", "O", "O", "O", "O", "O", "O", "Hf", "Hf", "Hf", "Hf", "O", "O", "O", "O", "O", "O", "O", "O", "Hf", "Hf", "Hf", "Hf", "O", "O", "O", "O", "O", "O", "O", "O", "Hf", "Hf", "Hf", "Hf", "O", "O", "O", "O", "O", "O", "O", "O", "Hf", "Hf", "Hf", "Hf", "O", "O", "O", "O", "O", "O", "O", "O", "Hf", "Hf", "Hf", "Hf", "O", "O", "O", "O", "O", "O", "O", "O", "Hf", "Hf", "Hf", "Hf", "O", "O", "O", "O", "O", "O", "O", "O", "Hf", "Hf", "Hf", "Hf", "O", "O", "O", "O", "O", "O", "O", "O", "Hf", "Hf", "Hf", "Hf", "O", "O", "O", "O", "O", "O", "O", "O", "Hf", "Hf", "Hf", "Hf", "O", "O", "O", "O", "O", "O", "O", "O", "Hf", "Hf", "Hf", "Hf", "O", "O", "O", "O", "O", "O", "O", "O"], "cell": [[8.4685, 0.0, 10.3744], [6.806, -5.1587, -10.4056], [10.183, 10.3175, -0.0208]], "positions": [[0.44, 0.18, 4.16], [3.78, 4.95, 1.06], [3.39, 2.81, 3.67], [0.94, 2.3, 1.67], [2.5, 1.79, -1.79], [3.98, 1.34, 5.07], [4.42, 1.26, 2.48], [-0.18, 3.93, 2.58], [2.06, 0.82, 0.84], [2.17, 4.28, 4.37], [2.58, 3.45, 1.77], [1.65, 1.69, 3.45], [6.41, 0.21, -1.08], [9.71, 4.94, -4.14], [9.27, 2.8, -1.55], [6.81, 2.35, -3.7], [6.16, 3.77, -5.09], [9.92, 1.29, -0.17], [10.38, 1.24, -2.75], [5.8, 3.92, -2.49], [8.01, 0.87, -4.42], [8.13, 4.32, -0.85], [8.55, 3.41, -3.44], [7.57, 1.71, -1.8], [5.58, 0.22, 4.1], [8.86, 4.96, 1.07], [8.47, 2.79, 3.69], [6.0, 2.37, 1.51], [5.34, 3.85, 0.1], [9.03, 1.29, 5.06], [9.54, 1.3, 2.47], [4.9, 3.91, 2.68], [7.17, 0.86, 0.81], [7.26, 4.29, 4.36], [7.71, 3.45, 1.77], [6.73, 1.73, 3.39], [4.68, 0.24, 9.3], [8.0, 4.98, 6.27], [7.49, 2.79, 8.76], [5.09, 2.35, 6.66], [4.48, 3.84, 5.27], [8.33, 1.67, 10.31], [8.65, 1.27, 7.66], [4.06, 3.89, 7.86], [6.3, 0.88, 5.99], [6.55, 4.25, 9.79], [6.76, 3.52, 6.96], [5.82, 1.72, 8.53], [5.58, 5.39, 4.07], [8.84, 10.12, 1.07], [8.44, 7.95, 3.66], [5.98, 7.53, 1.49], [5.37, 9.02, 0.09], [9.08, 6.52, 5.06], [9.5, 6.43, 2.46], [4.92, 9.07, 2.69], [7.16, 6.04, 0.78], [7.25, 9.42, 4.4], [7.69, 8.64, 1.75], [6.74, 6.88, 3.33], [11.51, 0.22, -1.2], [14.79, 4.94, -4.12], [14.35, 2.75, -1.54], [11.93, 2.35, -3.75], [11.28, 3.83, -5.13], [15.04, 1.23, -0.1], [15.5, 1.29, -2.76], [10.86, 3.89, -2.51], [13.16, 0.95, -4.55], [13.14, 4.18, -0.76], [13.62, 3.47, -3.39], [12.8, 1.52, -2.06], [10.75, 0.26, 4.13], [13.92, 4.88, 1.12], [13.22, 2.66, 3.78], [11.02, 2.35, 1.44], [10.39, 3.82, 0.08], [14.11, 1.24, 5.1], [14.65, 1.33, 2.54], [10.0, 3.94, 2.7], [12.34, 1.29, 0.33], [12.46, 4.5, 4.32], [12.69, 3.43, 1.91], [12.17, 0.93, 2.68], [9.83, 0.29, 9.27], [13.13, 4.99, 6.24], [12.69, 2.81, 8.85], [10.36, 2.32, 6.56], [9.51, 3.88, 5.36], [13.32, 1.33, 10.27], [13.73, 1.24, 7.69], [9.08, 3.95, 8.07], [11.39, 2.21, 4.54], [11.48, 4.3, 9.57], [11.98, 3.46, 6.95], [11.26, 0.54, 6.27], [11.49, 5.36, -1.08], [14.81, 10.03, -4.07], [14.37, 7.92, -1.51], [11.92, 7.52, -3.7], [11.29, 8.96, -5.11], [15.0, 6.44, -0.11], [15.46, 6.38, -2.7], [10.89, 9.08, -2.5], [13.06, 5.98, -4.39], [13.25, 9.51, -0.88], [13.72, 8.44, -3.41], [12.65, 6.86, -1.75], [10.66, 5.39, 4.1], [13.98, 10.1, 1.05], [13.53, 7.95, 3.65], [11.07, 7.54, 1.49], [10.43, 9.08, 0.1], [14.19, 6.52, 5.07], [14.55, 6.4, 2.47], [10.0, 9.07, 2.7], [12.2, 5.97, 0.84], [12.37, 9.47, 4.35], [12.81, 8.57, 1.73], [11.76, 6.96, 3.41], [9.86, 5.5, 9.25], [13.11, 10.1, 6.24], [12.72, 7.99, 8.84], [10.22, 7.55, 6.67], [9.57, 9.01, 5.3], [13.31, 6.51, 10.25], [13.76, 6.44, 7.66], [9.13, 9.05, 7.91], [11.36, 6.01, 6.02], [11.51, 9.46, 9.56], [11.96, 8.6, 6.95], [10.99, 6.94, 8.57], [15.73, 0.22, 4.08], [19.04, 4.94, 1.05], [18.62, 2.8, 3.63], [16.15, 2.37, 1.52], [15.49, 3.78, 0.08], [19.27, 1.32, 5.03], [19.7, 1.26, 2.43], [15.11, 3.92, 2.65], [17.32, 0.83, 0.78], [17.45, 4.3, 4.34], [17.9, 3.42, 1.74], [16.95, 1.69, 3.38], [16.57, 5.35, -1.09], [19.89, 10.09, -4.18], [19.47, 7.95, -1.56], [17.01, 7.5, -3.7], [16.43, 8.95, -5.15], [20.11, 6.51, -0.15], [20.52, 6.41, -2.76], [15.97, 9.05, -2.5], [18.18, 6.0, -4.4], [18.33, 9.46, -0.84], [18.73, 8.59, -3.45], [17.75, 6.87, -1.8], [15.69, 5.33, 4.07], [19.06, 10.09, 1.06], [18.61, 7.96, 3.65], [16.15, 7.49, 1.51], [15.53, 8.97, 0.09], [19.25, 6.48, 5.05], [19.68, 6.41, 2.45], [15.1, 9.07, 2.68], [17.32, 5.99, 0.8], [17.45, 9.46, 4.34], [17.87, 8.58, 1.74], [16.87, 6.87, 3.39], [14.89, 5.4, 9.27], [18.24, 10.13, 6.23], [17.78, 7.99, 8.83], [15.34, 7.54, 6.67], [14.68, 9.01, 5.28], [18.41, 6.53, 10.24], [18.82, 6.41, 7.65], [14.26, 9.09, 7.87], [16.45, 5.97, 6.01], [16.64, 9.55, 9.52], [17.06, 8.6, 6.93], [16.05, 6.93, 8.59], [20.82, 5.36, 4.08], [23.74, 10.39, 1.29], [23.7, 7.94, 3.64], [21.23, 7.54, 1.5], [20.67, 9.02, 0.07], [24.33, 6.47, 5.06], [24.78, 6.39, 2.48], [20.16, 9.08, 2.67], [22.46, 6.1, 0.73], [22.53, 9.35, 4.47], [22.88, 8.67, 1.85], [22.01, 6.83, 3.36]]}}, "notes_on_the_results": {"doubts": ["At 13.1 eV the total energy drifted by +0.7 eV, or 5% of the kick.", "At 14.3 eV the total energy drifted by +1.6 eV, or 11% of the kick."]}, "run_times": ["r²SCAN relaxation of the crystal's own cell in VASP (12 atoms): 1,256 s on 16 vCPUs (AMD EPYC).", "r²SCAN relaxation in VASP (192 atoms): 913 s on 32 vCPUs (AMD EPYC).", "a leg of a r²SCAN trajectory in VASP, 6 runs (192 atoms): 2,879 to 7,307 s each on 32 vCPUs (AMD EPYC).", "r²SCAN relaxation after a trajectory, in VASP (192 atoms): 799 s on 32 vCPUs (AMD EPYC).", "single points in VASP (r²SCAN, PBEsol, RPBE), 3 runs (192 atoms): 399 to 682 s each on 32 vCPUs (AMD EPYC, Intel Xeon).", "single point in VASP (r²SCAN), 4 runs (192 atoms): 661 to 2,323 s each on 32 vCPUs (AMD EPYC).", "single points in VASP (r²SCAN, HSE06), 3 runs (192 atoms): 2,518 to 7,125 s each on 32 vCPUs (AMD EPYC, Intel Xeon).", "r²SCAN single point in VASP, with Bader's charges by critic2 (192 atoms): 284 s on 32 vCPUs (AMD EPYC)."]}